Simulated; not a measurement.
{"formula": "AgGa", "space_group": "R-3m", "property": "relaxed structure and formation energy", "method": {"name": "r²SCAN", "program": "dft", "known_error": "On alloys and other crystals with few anions or none in our tests, it missed measured formation enthalpies by 0.05 eV per atom and volumes by 1.5% on average. Its competing phases and elements may have used any of our builds. Put on one zero, their energies agreed within 0.13 meV per atom in nine of ten, but about one magnetic run in fifty ended in another state."}, "notes": ["A learned potential took the relaxation's first steps, and DFT finished it. No distortion of lower symmetry was looked for, except any that an order of spins or orbitals brings, so the crystal may be unstable against one.", "The hull is built from a list of measured and predicted phases of these elements, in the same method. Most of those were relaxed by a learned potential and then loosely by DFT, which in a few left the potential's cell as it was.", "In our tests the cohesive energies of 22 transition metals missed by 0.4 eV per atom on average, and a compound carries its elements' errors in proportion.", "The states at the Fermi level are averaged over about 0.1 eV.", "The formation energy is relative to fcc Ag and α-Ga."], "structure": {"cell": {"a": 2.979, "c": 26.693}, "sites": [["Ag", "6c", 0, 0, 0.1231], ["Ga", "6c", 0, 0, 0.3745]], "relaxed_in": "r²SCAN", "before_relaxation": {"source": "a guess, made by putting other elements into another crystal's structure, and relaxing or resizing it with learned potentials", "space_group": "R-3m", "cell": {"a": 2.976, "c": 26.892}, "sites": [["Ag", "6c", 0, 0, 0.123], ["Ga", "6c", 0, 0, 0.3747]]}}, "values": {"formation_energy_eV_per_atom": 0.034, "energy_above_hull_meV_per_atom": 43, "cohesive_energy_eV_per_atom": 2.82, "band_gap_eV": 0.0, "states_at_fermi_level_per_eV_per_atom": 0.26, "unenhanced_sommerfeld_coefficient_mJ_per_K2_per_mol_of_atoms": 0.6, "density_g_per_cm3": 8.62, "volume_Å3_per_atom": 17.1, "magnetic_order": "none", "dimensions_of_bonding": 3, "is_polar": false, "nearest_neighbours_Å": {"Ag–Ga": 2.78}, "neighbours": {"Ag": "3 Ga at 2.78 Å and 9 Ag (3 at 2.89 and 6 at 2.98 Å) [cuboctahedron]", "Ga": "3 Ag at 2.78 Å and 9 Ga (3 at 2.79 and 6 at 2.98 Å) [cuboctahedron]"}, "lowest_mixture_of_other_formulas": [{"formula": "Ag3Ga", "space_group": "R3", "share_of_atoms": 0.667, "formation_energy_eV_per_atom": -0.014, "structure_is_by_analogy": true}, {"formula": "Ga", "share_of_atoms": 0.333}], "energy_above_that_mixture_meV_per_atom": 43}, "measured": ["Measured on GaAg (Pm-3m): volume 15.94 Å³/atom (diffraction)."], "notes_on_the_results": {"notes": ["Another structure of this formula, one built by analogy with a form of AuGa, in space group Pnma, lies 16 meV per atom below the crystal. That structure has a formation energy of 0.018 eV per atom and 17.5 Å³ per atom, and is listed with 8 atoms in its primitive cell. On its own mesh of k-points, that structure's gap is zero in r²SCAN.", "The relaxed crystal is itself among the listed phases, one built by analogy with a form of AgAl.", "No lower state came from starting with parallel spins.", "Its electrons could fill whole bands, but these overlap the next by at least 1.70 eV."]}, "run_times": {"relaxation_and_ground_state": ["The learned potential PET-MAD, first guess at the structure, which DFT may not use (4 atoms): 10 s on 4 vCPUs (AMD EPYC).", "r²SCAN single point, 4 runs (4 atoms): from 8 s (128 k-points, spin-polarised) to 13 s (578 k-points, spin-polarised, light settings) on 4 vCPUs (Intel Xeon), summing to 41 s.", "r²SCAN relaxation (4 atoms, 675 k-points, 6 steps): 14 s on 4 vCPUs (Intel Xeon).", "r²SCAN relaxation (4 atoms, 3,456 k-points, 6 steps): 16 s on 16 vCPUs (Intel Xeon).", "r²SCAN single point with band energies (4 atoms, 784 k-points, bands at 338 k-points): 18 s on 4 vCPUs (Intel Xeon).", "Together these used 9.8 vCPU-minutes."]}}